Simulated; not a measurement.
{"formula": "Y7Zn3", "space_group": "Amm2", "property": "relaxed structure and formation energy", "method": {"name": "r²SCAN", "program": "dft", "known_error": "On alloys and other crystals with few anions or none in our tests, it missed measured formation enthalpies by 0.05 eV per atom and volumes by 1.5% on average. Its competing phases and elements may have used any of our builds. Put on one zero, their energies agreed within 0.13 meV per atom in nine of ten, but about one magnetic run in fifty ended in another state."}, "notes": ["A learned potential took the relaxation's first steps, and DFT finished it. No distortion of lower symmetry was looked for, except any that an order of spins or orbitals brings, so the crystal may be unstable against one.", "The hull is built from a list of measured and predicted phases of these elements, in the same method. Most of those were relaxed by a learned potential and then loosely by DFT, which in a few left the potential's cell as it was.", "In our tests the cohesive energies of 22 transition metals missed by 0.4 eV per atom on average, and a compound carries its elements' errors in proportion.", "The states at the Fermi level are averaged over about 0.1 eV.", "A label such as Y1 counts that element's sites, in the structure's order.", "The formation energy is relative to hcp Y (ferromagnetic in r²SCAN, unlike the real metal; the moments lower that metal by about 40 meV per Y atom) and hcp Zn.", "Our list of phases has no other structure of this formula, so none was compared."], "caution": "Some of these results are doubtful; see the notes after them.", "values": {"formation_energy_eV_per_atom": -0.129, "energy_above_hull_meV_per_atom": 117, "cohesive_energy_eV_per_atom": 3.45, "band_gap_eV": 0.0, "states_at_fermi_level_per_eV_per_atom": 1.03, "unenhanced_sommerfeld_coefficient_mJ_per_K2_per_mol_of_atoms": 2.42, "density_g_per_cm3": 5.09, "volume_Å3_per_atom": 26.7, "magnetic_order": "antiferromagnetic", "kind_of_order_is_decided_in_this_method": false, "net_moment_μB_per_formula_unit": 0.0, "dimensions_of_bonding": 3, "is_polar": true, "nearest_neighbours_Å": {"Y–Zn": 2.98, "Y–Y": 3.27}, "neighbours": {"Y1": "2 Zn at 2.98 Å (76° apart) and 10 Y at 3.37 to 3.73 Å [anticuboctahedron]", "Y2": "6 Zn (2 at 3.05 and 4 at 3.19 Å) and 8 Y at 3.58 to 3.66 Å", "Y3": "4 Zn at 3.29 Å and 8 Y at 3.31 to 3.73 Å [anticuboctahedron]", "Y4": "2 Zn at 3.26 Å and 10 Y at 3.27 to 3.66 Å", "Y5": "6 Zn (2 at 3.14 and 4 at 3.19 Å) and 8 Y at 3.46 to 3.81 Å", "Y6": "4 Zn (2 at 3.03 and 2 at 3.23 Å) and 8 Y (4 at 3.27, 2 at 3.58 and 2 at 3.65 Å) [distorted anticuboctahedron]", "Y7": "10 Y at 3.37 to 3.81 Å and 2 Zn at 3.51 Å", "Zn1": "8 Y (2 at 2.98, 2 at 3.05 and 4 at 3.19 Å)", "Zn2": "8 Y (2 at 3.03, 2 at 3.14 and 4 at 3.19 Å)", "Zn3": "10 Y at 3.23 to 3.51 Å"}, "shortest_distances_of_other_pairs_Å": {"Zn–Zn": 3.6}, "lowest_mixture_of_other_formulas": [{"formula": "Y2Zn", "space_group": "Pnma", "share_of_atoms": 0.9, "formation_energy_eV_per_atom": -0.273, "structure_is_from": "OQMD"}, {"formula": "Y", "share_of_atoms": 0.1}], "energy_above_that_mixture_meV_per_atom": 117}, "structure": {"cell": {"a": 5.228, "b": 3.652, "c": 27.975}, "sites": [["Y", "2a", 0, 0, 0], ["Y", "2a", 0, 0, 0.1715], ["Y", "2a", 0, 0, 0.3836], ["Y", "2a", 0, 0, 0.785], ["Y", "2b", 0.5, 0, 0.0811], ["Y", "2b", 0.5, 0, 0.2592], ["Y", "2b", 0.5, 0, 0.4615], ["Zn", "2a", 0, 0, 0.5842], ["Zn", "2b", 0.5, 0, 0.6725], ["Zn", "2b", 0.5, 0, 0.8544]], "relaxed_in": "r²SCAN", "before_relaxation": {"source": "a calculated one from the Alexandria database", "space_group": "Amm2", "cell": {"a": 5.287, "b": 3.598, "c": 28.121}, "sites": [["Y", "2a", 0, 0, 0], ["Y", "2a", 0, 0, 0.1742], ["Y", "2a", 0, 0, 0.3863], ["Y", "2a", 0, 0, 0.788], ["Y", "2b", 0.5, 0, 0.0805], ["Y", "2b", 0.5, 0, 0.2604], ["Y", "2b", 0.5, 0, 0.4633], ["Zn", "2a", 0, 0, 0.5863], ["Zn", "2b", 0.5, 0, 0.6715], ["Zn", "2b", 0.5, 0, 0.8573]]}}, "notes_on_the_results": {"notes": ["The magnetic order is undecided, since the lowest states are too close to rank with confidence. DFT often gives a metal weak moments that the real one lacks, so this one's may not be real."]}, "run_times": {"relaxation_and_ground_state": ["The learned potential PET-MAD, first guess at the structure, which DFT may not use (10 atoms): 15 s on 4 vCPUs (Intel Xeon).", "r²SCAN single point, 2 runs (10 atoms): 19 s (288 k-points, light settings) and 37 s (48 k-points, spin-polarised) on 4 vCPUs (AMD EPYC).", "r²SCAN single point, 9 runs (spin-polarised): from 24 s (10 atoms, 288 k-points, light settings) to 2.0 min (20 atoms, 144 k-points, light settings) on 16 vCPUs, summing to 11 min.", "r²SCAN relaxation (10 atoms, 160 k-points, spin-polarised, 6 steps): 73 s on 16 vCPUs (AMD EPYC).", "r²SCAN single point with band energies (20 atoms, 225 k-points, bands at 93 k-points, spin-polarised): 3.5 min on 16 vCPUs (Intel Xeon).", "Together these used 4.2 vCPU-hours."]}}